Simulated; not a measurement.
{"formula": "YScPd2Ga2", "space_group": "P-3m1", "property": "plasma frequency and Fermi velocity", "method": {"name": "r²SCAN", "program": "The DFT code and BoltzTraP2 26.3.1", "known_error": "In our tests on 28 metals, its plasma frequencies missed the measured ones by 13% in the median and were mostly too high, most of all in the magnets Fe and FeSn, at 1.7 and 2.6 times the measured."}, "notes": ["BoltzTraP2 interpolated the bands from 238 irreducible k-points. The sums over the Fermi surface are at 300 K, without spin–orbit coupling. The plasma frequency is Drude's, unscreened. All electrons are taken to have one mean free path λ, which isn't calculated. Correlations that make electrons heavier are left out."], "structure": {"cell": {"a": 4.413, "c": 6.626}, "sites": [["Y", "1a", 0, 0, 0], ["Sc", "1b", 0, 0, 0.5], ["Pd", "2d", "1/3", "2/3", 0.2832], ["Ga", "2d", "1/3", "2/3", 0.7182]], "relaxed_in": "r²SCAN", "starting_structure": "a calculated one from the Alexandria database"}, "values": {"plasma_frequency_eV": 4.68, "rms_fermi_velocity_1e5_m_per_s": 5.5, "resistivity_times_mean_free_path_1e-16_ohm_m2": 12.9, "lowest_plasma_frequency_eV": 4.43, "highest_plasma_frequency_eV": 5.14, "resistivity_times_mean_free_path_along_best_axis_1e-16_ohm_m2": 10.0, "resistivity_times_mean_free_path_along_worst_axis_1e-16_ohm_m2": 15.0}, "ground_state": {"method": "r²SCAN", "program": "dft", "energy_above_hull_meV_per_atom": 8, "magnetic_order": "none"}, "notes_on_the_results": {"notes": ["The plasma frequency is 4.43 eV in the ab plane and 5.14 along c, with a root mean square of 4.68. On their own k-mesh, these sums have 0.52 states per eV and atom at the Fermi level.", "The resistivity times λ is 15.0 × 10⁻¹⁶ Ω m² in the ab plane and 10.0 along c, with a harmonic mean of 12.9."]}, "run_times": {"this_property": ["r²SCAN single point with band energies, 2 runs (6 atoms, 450 k-points): 13 s (bands at 82 k-points) and 18 s (bands at 238 k-points) on 4 vCPUs (AMD EPYC).", "r²SCAN single point with band energies (6 atoms, 450 k-points, bands at 320 k-points): 9 s on 16 vCPUs (AMD EPYC).", "BoltzTraP2, band interpolation and Boltzmann transport, 2 runs (6 atoms, 6 bands): 8 s (82 irreducible k-points) and 8 s (238 irreducible k-points) on 4 vCPUs (AMD EPYC).", "Together these used 5.5 vCPU-minutes."]}}